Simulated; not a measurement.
{"formula": "BaZn(CO3)2", "space_group": "R-3", "property": "elastic stiffness", "method": {"name": "r²SCAN, from the stresses under strains of about 1% with the atoms relaxed, at 0 K", "program": "dft", "known_error": "In our tests of r²SCAN on semiconductors and insulators without moments, the bulk modulus was typically 6% from the measured one (167 crystals), and the shear modulus 4%, mostly too high (57)."}, "notes": ["The constants are the independent ones, in Voigt's notation, with x along a and y in the plane of a and b.", "The first three moduli are a polycrystal's, as Hill's means of Reuss's and Voigt's bounds, and they give the sound speeds and the Debye temperature. The hydrostatic bulk modulus is a single crystal's, in the limit of zero pressure. The minimum conductivity is Cahill's estimate of what vibrations alone would carry in the same solid fully disordered, at high temperature, and isn't the crystal's.", "An elastically stable crystal can still have unstable vibrations.", "The remaining notes are on the crystal's structure and ground state.", "The gap in r²SCAN is typically 20 to 30% too narrow, by our tests."], "caution": "Some of these results are doubtful; see the notes after them.", "structure": {"cell": {"a": 5.015, "c": 17.078}, "sites": [["Ba", "3a", 0, 0, 0], ["Zn", "3b", 0, 0, 0.5], ["C", "6c", 0, 0, 0.2378], ["O", "18f", 0.0442, 0.4673, 0.9069]], "relaxed_in": "r²SCAN", "starting_structure": "a calculated one, made by putting other elements into a structure from the Materials Project or the Crystallography Open Database and relaxing it with the learned potential PET-OMat"}, "values": {"bulk_modulus_GPa": 81.1, "shear_modulus_GPa": 26.7, "young_modulus_GPa": 72.3, "poisson_ratio": 0.35, "elastically_stable": true, "elastic_constants_GPa": {"C11": 175, "C12": 88.1, "C13": 56.3, "C33": 74.0, "C44": 20.1, "C14": 10.6, "C15": -8.8}, "density_g_per_cm3": 4.32, "hydrostatic_bulk_modulus_GPa": 70.7, "bulk_modulus_bounds_GPa": [70.7, 91.6], "shear_modulus_bounds_GPa": [22.0, 31.5], "universal_anisotropy_index": 2.5, "bulk_over_shear_modulus": 3.03, "young_moduli_along_x_y_z_GPa": [97.7, 97.7, 49.9], "linear_compressibilities_along_x_y_z_per_TPa": [1.35, 1.35, 11.5], "longitudinal_sound_speed_km_per_s": 5.2, "transverse_sound_speed_km_per_s": 2.49, "mean_sound_speed_km_per_s": 2.8, "debye_temperature_K": 360, "minimum_lattice_thermal_conductivity_W_per_m_K": 1.1}, "ground_state": {"method": "r²SCAN", "program": "dft", "energy_above_hull_meV_per_atom": 25, "magnetic_order": "none"}, "notes_on_the_results": {"notes": ["The crystal is so anisotropic that its polycrystal's shear modulus, and what follows from that, is only a rough guide."]}, "run_times": {"this_property": ["r²SCAN relaxation in a fixed cell for the elastic constants, 5 runs (10 atoms, 196 k-points): from 7 s (1 step) to 44 s (6 steps) on 4 vCPUs, summing to 2.4 min."]}}